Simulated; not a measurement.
{"formula": "La3PdGa5O14", "space_group": "P321", "property": "lattice thermal conductivity", "of": {"temperature_K": 600}, "method": {"name": "the phonons' Boltzmann equation with three-phonon, four-phonon and isotope scattering, and wave-like tunnelling between branches, on forces from r²SCAN", "program": "The DFT code, phono3py 4.13 and FourPhonon 1.3, with our own scripts for the force constants", "known_error": "In our tests near 300 K, some in PBEsol, crystals that were too anharmonic for this method or had imaginary modes came out at 0.3 to 4 times the measured value."}, "notes": ["The crystal is taken as perfectly ordered, and any mixing of its elements on one kind of site, as in a solid solution, would usually lower the conductivity, and greatly if their masses differ widely.", "An element's sites are numbered in the order in which the structure lists them.", "Wavevectors q are in the reciprocal axes of the conventional cell.", "The remaining notes are on the crystal's structure and ground state.", "In our tests on compounds of Rh, Ir, Pd, Pt or Au with oxygen or a halogen, the gap in r²SCAN was typically 30 to 50% narrower than HSE06's, which may itself be too wide."], "caution": "Some of these results are doubtful; see the notes after them.", "values": {"conductivity_W_per_m_K": null}, "structure": {"cell": {"a": 8.23, "c": 5.162}, "sites": [["La", "3e", 0.4221, 0, 0], ["Pd", "1a", 0, 0, 0], ["Ga", "2d", "1/3", "2/3", 0.4696], ["Ga", "3f", 0.7586, 0, 0.5], ["O", "2d", "1/3", "2/3", 0.8193], ["O", "6g", 0.0814, 0.2206, 0.7615], ["O", "6g", 0.1475, 0.6905, 0.305]], "relaxed_in": "r²SCAN", "starting_structure": "a guess, made by putting other elements into another crystal's structure, and relaxing or resizing it with learned potentials"}, "ground_state": {"method": "r²SCAN", "program": "dft", "energy_above_hull_meV_per_atom": 0, "magnetic_order": "none"}, "notes_on_the_results": {"notes": ["The conductivity isn't settled, since at 600 K the calculated widths of its phonons are on average 13.1% of their frequencies, and we trust this perturbation theory only up to 8%. The fitted force constants give no imaginary phonon.", "The solution itself came to 1.00 W/(m K), as a mean over directions. That and the figures below may be far off, and count as no values. In our tests, crystals that were too anharmonic mostly came out at 0.4 to 0.9 times their measured conductivities, but CuI at 4 times. The force constants were fitted to the forces in 62 randomly displaced supercells, with Born charges found by perturbation theory with r²SCAN.", "By direction, the solution came to 0.94 W/(m K) in the plane of a and b, and 1.13 along c.", "The heat capacity is 2.91 MJ/(m³ K). In displacements as large as classical thermal motion's, the cubic forces are 23% of the harmonic ones. The strongest bonds set that figure, which says little of a loosely held atom. Over all the modes, most of which carry little heat, the phonons' widths are on average 13.1% of their frequencies. Four-phonon collisions make 29% of the scattering of those that carry the heat.", "Half of the heat is carried by phonons below 112 cm⁻¹, and nine tenths below 466, in a spectrum that reaches 763 and whose widest gap runs from 568 to 630. Half is carried by free paths of over 0.42 nm, in modes that hold 5.5% of the heat capacity. Half is carried by phonons that are faster than 1.6 km/s, and half by those that live longer than 0.30 ps. These medians follow whichever modes still carry the heat, so more scattering can raise them.", "By frequency, in steps of 100 cm⁻¹ from zero, the shares of the heat are 48, 21, 16, 5, 2, 3 and 3%, with 2% above 700. By branch, counted from the lowest at each wavevector, the first 6 carry 8, 12, 7, 13, 3 and 1%, and the other 63 together 55%.", "These are the 8 modes with the largest shares of the heat on this mesh of 225 wavevectors, each with its number of equivalent wavevectors, its frequency, speed and lifetime, and their joint share: branch 4 at q = (1/5, 0, 0), ×6, 51 cm⁻¹, 4.7 km/s, 0.82 ps, 6.1%; branch 4 at q = (0, 1/5, 1/9), ×6, 66 cm⁻¹, 4.6 km/s, 0.49 ps, 2.9%; branch 4 at q = (1/5, 0, 1/9), ×6, 61 cm⁻¹, 3.9 km/s, 0.66 ps, 2.9%; branch 2 at q = (0, 0, 1/9), ×2, 21 cm⁻¹, 2.7 km/s, 4.2 ps, 2.7%; branch 2 at q = (1/5, 0, 1/9), ×6, 34 cm⁻¹, 2.7 km/s, 1.2 ps, 2.5%; branch 2 at q = (1/5, 1/5, 1/9), ×12, 49 cm⁻¹, 2.3 km/s, 0.58 ps, 1.4%; branch 1 at q = (0, 0, 1/9), ×2, 20 cm⁻¹, 2.9 km/s, 1.8 ps, 1.2%; branch 3 at q = (0, 0, 1/9), ×2, 46 cm⁻¹, 5.9 km/s, 0.41 ps, 1.2%. The modes nearest Γ also stand for the longer waves that the mesh misses, so their shares, and those of the lowest frequencies, depend on the mesh. The four-phonon rates are sampled at random, so the lifetime and share of a mode that is scattered mostly that way can be far off.", "It would be 13% higher without four-phonon scattering, the same with one isotope of each element, and the same by relaxation times, which treat every collision as resisting the flow. Tunnelling between modes gives 79% of it, or 0.79 W/(m K), which is left out of the shares of the heat above. In grains of 100 nm, whose walls scatter every phonon, it is 1.00 W/(m K), or 100% as much. That includes 0.79 W/(m K) of tunnelling, which was calculated again with the walls' scattering added to the modes' widths. Of the heat in those grains, tunnelling aside, half is carried below 115 cm⁻¹ and nine tenths below 469, and the lowest three branches carry 27%. With tunnelling, the conductivity within such a grain is 0.93 W/(m K) along a, 0.93 along b and 1.12 along c. Tunnelling isn't calculated again for the mean values without four-phonon scattering and with one isotope of each element, but is held at 0.79 W/(m K).", "By the fitted force constants, the lowest optical mode at Γ is 10 cm⁻¹, with 66% of its kinetic energy on O (58% on O3) and 26% on La; and the lowest mode of the waves that double the cell, at M, is 48 cm⁻¹, with 37% of its kinetic energy on La, 27% on Ga (17% on Ga2 and 10% on Ga1) and 27% on O (14% on O2 and 11% on O3). Under 40 cm⁻¹ the fit can be off by tens of cm⁻¹, and can hide a weak instability. A mode can be low because its atoms are heavy, so these shares needn't show which atom is held most loosely.", "At 600 K its phonons are strongly damped. Heat then also shifts their frequencies, which is left out, and can change the value by a third or more.", "Its harmonic spectrum, by frozen waves, leaves it unsettled whether any mode is imaginary. The lowest came out at 7i cm⁻¹ at q = (1/8, 1/8, 0)."]}, "run_times": {"this_property": ["Drawing of randomly displaced supercells: 3 s on 4 vCPUs (AMD EPYC).", "r²SCAN single point, 56 runs: from 12 s (115 atoms, 2 k-points) to 44 s (115 atoms, 2×2×2 k-mesh) on 16 vCPUs, summing to 17 min.", "r²SCAN single point, 10 runs: from 27 s (69 atoms, 4 k-points) to 36 s (92 atoms, 2 k-points) on 4 vCPUs (AMD EPYC), summing to 5.6 min.", "r²SCAN DFPT permittivity and Born charges with their ground state (23 atoms, 72 k-points, further k-points of its own for the field's response): 26 s on 16 vCPUs (AMD EPYC).", "phono3py and FourPhonon, phonon Boltzmann transport with three-phonon scattering and randomly sampled four-phonon processes, after a fit of force constants to given forces (23 atoms, 225 three-phonon q-points): 3.1 min on 16 vCPUs (Intel Xeon).", "Together these used 5.9 vCPU-hours."]}}